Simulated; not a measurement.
{"formula": "SrLaAg4", "space_group": "Immm", "property": "electric field gradients and quadrupole couplings", "method": {"name": "r²SCAN", "program": "dft", "known_error": "In our tests on 74 crystals, 83 quadrupole couplings of various elements lay typically 10% from the measured ones, and within 25% four times in five, though small ones can be far off."}, "notes": ["The gradients are for atoms at rest. Vzz is the tensor's principal value of largest size. A coupling is the size of eQVzz/h, for the isotope's tabulated quadrupole moment Q (Stone, IAEA, INDC(NDS)-0833, 2021)."], "caution": "Some of these results are doubtful; see the notes after them.", "values": {"sites": {"Sr": {"Vzz_1e21_V_per_m2": -1.66, "asymmetry": 0.84, "isotope": "87Sr", "quadrupole_coupling_size_MHz": 12.3, "highest_NQR_line_MHz": 1.92}, "La": {"Vzz_1e21_V_per_m2": -4.2, "asymmetry": 0.06, "Vzz_axis": "along a", "isotope": "139La", "quadrupole_coupling_size_MHz": 20.9, "highest_NQR_line_MHz": 4.48}, "Ag": {"Vzz_1e21_V_per_m2": 8.8, "asymmetry": 0.09}}}, "structure": {"cell": {"a": 4.756, "b": 7.841, "c": 8.27}, "sites": [["Sr", "2a", 0, 0, 0], ["La", "2d", 0.5, 0, 0.5], ["Ag", "8l", 0, 0.2372, 0.3332]], "relaxed_in": "r²SCAN", "starting_structure": "a calculated one from the Alexandria database"}, "ground_state": {"method": "r²SCAN", "program": "dft", "energy_above_hull_meV_per_atom": 22, "magnetic_order": "none"}, "notes_on_the_results": {"notes": ["At Sr and Ag, a coarser mesh of k-points may change the gradient by up to a quarter, or by 0.04 × 10²¹ V/m² where it is small.", "Where the asymmetry is near 1, Vzz's sign and axis say little."]}, "run_times": {"this_property": ["r²SCAN single point with electric field gradients (6 atoms, 2,592 k-points): 19 s on 16 vCPUs (AMD EPYC).", "r²SCAN single point with electric field gradients (6 atoms, 1,215 k-points): 34 s on 4 vCPUs (AMD EPYC).", "Together these used 7.3 vCPU-minutes."]}}